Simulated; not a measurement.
{"formula": "CrFeSb4", "space_group": "P2/m", "property": "magnetic ground state among collinear orders", "method": {"name": "r²SCAN", "program": "dft", "known_error": "On metals of V to Ni other than oxides and halides in our tests, it told rightly whether a magnet has a net moment or is an antiferromagnet in 82 of 96, made strong magnets' net moments 14% too large on average, and gave moments to 13 of 22 that have no magnetic order. Its competing phases and elements may have used any of our builds. Put on one zero, their energies agreed within 0.13 meV per atom in nine of ten, but about one magnetic run in fifty ended in another state."}, "notes": ["The moments are spins alone, and a site's is that within a sphere whose radius is about 0.4 of its atom's shortest bond.", "A label such as Sb1 counts that element's sites, in the structure's order.", "The values with spin–orbit coupling rest on a further run, with no atom moved and the spins started along c. All the others leave it out.", "r²SCAN puts the magnetic metals Cr, Fe and Co too low in energy beside many of their compounds, so one that has been made can seem unstable, most of all where that element is among its competing phases.", "Plain r²SCAN's moments in the antiferromagnetic metals that we tested were about right where the measured ones are large, but 1 to 2 μB too high where those are about 2 μB or less. Plain r²SCAN also gives moments, small or large, to many metals that have no magnetic order."], "caution": "Some of these results are doubtful; see the notes after them.", "structure": {"cell": {"a": 5.953, "b": 3.28, "c": 6.76, "beta": 90.03}, "sites": [["Cr", "1a", 0, 0, 0], ["Fe", "1h", 0.5, 0.5, 0.5], ["Sb", "2m", 0.1933, 0, 0.3689], ["Sb", "2n", 0.3269, 0.5, 0.8512]], "relaxed_in": "r²SCAN", "starting_structure": "a calculated one from the Materials Project"}, "values": {"magnetic_order": "antiferromagnetic", "kind_of_order_is_decided_in_this_method": true, "net_moment_μB_per_formula_unit": 0.0, "site_moments_μB": {"Cr": [3.08, -3.08], "Fe": [1.53, -1.53], "Sb1": [0.05, -0.05]}, "with_spin_orbit": {"sizes_of_spin_moments_μB": {"Cr": 3.09, "Fe": 1.52}}, "without_it_on_the_same_k_points": {"sizes_of_spin_moments_μB": {"Cr": 3.08, "Fe": 1.52}}, "list_of_orders": [{"order": "the ground state's order (spins opposed in all of the Cr–Cr pairs at 3.34 Å, none at 5.90 Å and none of the Fe–Fe pairs at 5.90 Å)", "energy_meV_per_magnetic_atom": -38}, {"order": "spins opposed in all of the Cr–Cr pairs at 3.34 Å, all at 5.90 Å and all of the Fe–Fe pairs at 5.90 Å", "energy_meV_per_magnetic_atom": -38}, {"order": "spins opposed in all of the Cr–Cr pairs at 3.34 Å, all at 5.90 Å and none of the Fe–Fe pairs at 5.90 Å", "energy_meV_per_magnetic_atom": -36}, {"order": "Cr opposed to Fe", "energy_meV_per_magnetic_atom": -21}, {"order": "parallel spins", "energy_meV_per_magnetic_atom": 0}]}, "ground_state": {"method": "r²SCAN", "program": "dft", "energy_above_hull_meV_per_atom": 70}, "notes_on_the_results": {"notes": ["By their coarse meshes of k-points, the list's energies can be several meV off.", "Spins are opposed in all of the Cr–Cr pairs at 3.28 Å and in all of the Fe–Fe pairs at 3.28 Å. The spins form alternating (011) layers, 3.0 Å apart.", "This is the lowest state found from 20 collinear starts. The list's distances and energies, per Cr or Fe atom, are from rougher runs with fewer k-points, on the structure relaxed from parallel spins. With the two compared states relaxed and with the full k-points, this state lies 50 meV per Cr or Fe atom below parallel spins. The list leaves out further states, from −36 up.", "By our own fit to the orders' energies, the couplings compete. So a non-collinear order, which this search leaves out, may be lower.", "In its magnetic order, a distortion strains the crystal by up to 0.3% and shifts atoms by up to 0.01 Å, which is averaged out in the structure that is given."]}}